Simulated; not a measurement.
{"formula": "GaTe", "space_group": "C2/m", "property": "the gap in a hybrid made for molecules, with unscreened exchange at long range", "method": {"name": "a long-range corrected hybrid, starting from the crystal as relaxed in r²SCAN+rVV10", "program": "dft", "settings": {"hybrid": "CAM-B3LYP"}, "run_in": "CAM-B3LYP", "as_run": ["The DFT code calculated the crystal as relaxed in r²SCAN+rVV10, with no atom moved, in CAM-B3LYP, which has 19% exact exchange at short range and 65% at long range, with parameters fitted to molecules."], "in_general": "CAM-B3LYP (Yanai et al., 2004) and LC-ωPBE (Vydrov and Scuseria, 2006) lack a crystal's screening. Spin–orbit coupling and zero-point motion are left out. Allowing for those, in our tests CAM-B3LYP's gaps were 1 to 3 eV too wide in semiconductors and main-group oxides, and LC-ωPBE's 4 to 5, reaching 5 and 7 with partly filled d shells. CAM-B3LYP was within about 1 eV in alkali halides and alkaline-earth fluorides. The DFT code gives the levels and the moments. Our own scripts find the band edges, taking levels between the k-mesh's points from a like hybrid of shorter range.", "caveats": ["Spin–orbit coupling, which is left out, may narrow this gap. In our tests on 257 tellurides, pooled over methods from PBE and r²SCAN to hybrids and G₀W₀, it took 0.2 eV off the gap in the median, and up to 0.6."]}, "notes": ["The DFT code calculated the crystal as relaxed in r²SCAN+rVV10, with no atom moved, in CAM-B3LYP, which has 19% exact exchange at short range and 65% at long range, with parameters fitted to molecules."], "values": {"band_gap_by_CAM-B3LYP_in_eV": 4.01}, "structure": {"cell": {"a": 17.595, "b": 4.084, "c": 10.542, "beta": 105.27}, "sites": [["Ga", "4i", 0.0629, 0, 0.0825], ["Ga", "4i", 0.2604, 0, 0.6987], ["Ga", "4i", 0.3623, 0, 0.5829], ["Te", "4i", 0.0409, 0, 0.3254], ["Te", "4i", 0.3395, 0, 0.3248], ["Te", "4i", 0.345, 0, 0.9481]], "relaxed_in": "r²SCAN+rVV10", "starting_structure": "a measured one from the Crystallography Open Database"}, "notes_on_the_results": {"notes": ["Band gap (CAM-B3LYP): 4.01 eV, indirect, from the zone-boundary point k = (1, 0, −0.5) to a point near k = (0.95, 0, −0.29). At their nearest, the two edges' k-points lie 0.12 Å⁻¹ apart. The least direct gap is 4.04 eV, at a point near k = (1, 0, −0.37). Spin–orbit coupling, which is left out, may narrow this gap. In our tests on 257 tellurides, pooled over methods from PBE and r²SCAN to hybrids and G₀W₀, it took 0.2 eV off the gap in the median, and up to 0.6. r²SCAN+rVV10's own gap is 1.31 eV, and its least direct gap is 1.33 eV. Here k is in the reciprocal axes of the conventional cell."]}, "run_times": {"this_calculation": ["CAM-B3LYP single point (12 atoms, 60 k-points): 1.8 min on 32 vCPUs (AMD EPYC).", "The DFT code, double-range-separated hybrid single point with band energies (12 atoms, 60 k-points, bands at 6 k-points): 4.0 min on 32 vCPUs (AMD EPYC).", "Together these used 3.1 vCPU-hours."]}}